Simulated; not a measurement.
{"material": "amorphous Sn₆₄Ga₂₇Zn₉ oxide", "nominal_atomic_percent": {"Ga": 9.73, "O": 63.96, "Sn": 23.06, "Zn": 3.24}, "how_its_cells_were_made": "The learned potential PET-MAD-S 1.6 cooled 6 melts of about 101 atoms (starting temperature 3300 to 3800 K) at 73 to 84 K/ps, with its pressure corrected to DFT's, to 45% of their starting temperature, and then to 300 K in a few ps. VASP, in r²SCAN+rVV10 without spin, then relaxed each glass's atoms and volume at 0 K. Springs kept the hot anions from pairing. So fast a quench leaves more disorder than a real glass has, and the composition may really crystallise or unmix.", "cell": "Number 1 of 6. One cell's values scatter about the glass's.", "atoms_in_the_cell": {"Ga": 10, "O": 64, "Sn": 23, "Zn": 3}, "structure": {"method": "A learned potential's quench, last relaxed in r²SCAN+rVV10 by our DFT code.", "cubic_cell_side_angstrom": 10.788, "positions_angstrom": {"Ga": [[2.93, 7.63, 0.46], [5.22, 4.43, 6.79], [3.12, 2.13, 7.74], [7.02, 9.2, 5.92], [10.62, 2.0, 7.23], [3.43, 9.99, 8.97], [6.75, 2.83, 4.72], [8.68, 0.52, 5.2], [1.15, 1.28, 10.12], [6.46, 8.98, 9.22]], "O": [[10.6, 8.13, 7.33], [2.15, 10.57, 5.36], [8.17, 1.74, 3.93], [0.07, 8.81, 4.69], [8.16, 9.71, 4.46], [1.6, 8.75, 1.78], [2.58, 0.74, 0.44], [7.56, 8.75, 7.76], [3.53, 5.98, 10.25], [2.37, 6.53, 7.42], [9.25, 2.98, 6.57], [2.64, 4.84, 4.11], [7.3, 0.25, 6.47], [3.49, 3.46, 1.45], [5.16, 0.95, 1.1], [7.71, 1.71, 8.94], [10.62, 3.04, 3.97], [8.72, 4.45, 1.71], [8.91, 3.86, 9.81], [7.55, 7.1, 2.69], [9.42, 9.16, 2.16], [1.51, 2.41, 6.51], [8.24, 1.6, 1.26], [5.33, 10.34, 8.72], [10.4, 0.6, 5.93], [5.05, 5.4, 3.12], [3.54, 10.16, 3.16], [4.29, 7.76, 1.82], [3.47, 3.9, 7.32], [10.49, 1.62, 8.95], [10.63, 1.65, 0.68], [6.29, 5.01, 0.53], [0.4, 5.02, 6.41], [2.74, 9.09, 7.52], [2.19, 6.19, 1.65], [4.43, 5.97, 5.98], [2.34, 2.99, 9.93], [6.19, 4.89, 8.38], [5.18, 7.55, 8.43], [8.45, 5.32, 6.87], [2.79, 7.79, 4.63], [3.8, 9.13, 10.52], [9.54, 6.56, 9.04], [5.05, 3.51, 5.14], [0.8, 0.39, 3.12], [1.35, 7.92, 10.13], [6.51, 9.81, 2.15], [0.79, 5.25, 9.75], [5.14, 9.14, 5.74], [4.35, 1.11, 6.67], [2.34, 0.69, 8.67], [4.76, 2.25, 8.97], [6.63, 2.94, 6.8], [5.76, 1.0, 4.21], [0.34, 4.22, 1.23], [6.11, 3.07, 2.73], [6.58, 7.67, 10.54], [7.83, 9.9, 10.4], [7.73, 4.42, 4.33], [9.51, 7.15, 0.73], [7.93, 7.53, 5.56], [2.98, 1.96, 3.89], [10.59, 10.25, 10.22], [10.03, 6.17, 4.05]], "Sn": [[6.11, 1.17, 7.81], [9.84, 2.82, 2.07], [2.13, 4.64, 0.35], [9.58, 4.63, 5.21], [1.1, 1.55, 4.71], [5.49, 6.07, 9.88], [3.99, 7.73, 6.79], [8.76, 7.23, 7.36], [4.02, 2.1, 0.0], [0.77, 6.83, 8.55], [7.71, 8.5, 1.21], [9.01, 0.82, 10.29], [6.96, 5.1, 2.43], [9.76, 5.29, 0.03], [8.01, 3.75, 8.11], [4.16, 3.56, 3.38], [10.78, 8.73, 0.64], [9.15, 7.94, 3.93], [2.33, 5.01, 6.1], [1.68, 9.31, 3.68], [6.71, 1.02, 2.41], [3.47, 6.59, 3.19], [4.19, 0.08, 4.97]], "Zn": [[4.64, 9.69, 1.47], [2.5, 0.88, 2.26], [0.91, 9.45, 6.5]]}}, "density": {"method": "The volume that VASP's r²SCAN+rVV10 gave after the learned potential's quench.", "known_error": "It was 4% from the measured density (root mean square) in 45 oxide glasses and dense films.", "g_per_cm3": 6.15}, "thermal_conductivity": {"method": "Calculated by the harmonic theory of Allen and Feldman, in r²SCAN+rVV10 without spin, by our plane-wave PAW DFT code. That relaxed the cell's atoms again at its volume, to 0.003 eV/Å, and found its force constants by perturbation theory, at 500 eV and Γ. They were interpolated to 4×4×4 wavevectors, with the long-ranged forces of the Born charges. A mode's diffusivity sums its couplings to the others by the heat flux, and we gave that sum's delta function a Gaussian's standard deviation of 1.1 meV, which is four spacings of the lower half of the modes. The modes have Bose–Einstein statistics, and the structure is frozen at every temperature. Anharmonicity, the long free paths of sound waves, any electrons' heat and a film's interfaces are left out.", "known_error": "It usually reads low, and it failed its check on films. For about 55 bulk oxide glasses at room temperature, it gave a median 0.8 of the measured value, and 0.65 to 1.1 for eight in ten. About a quarter of those were measured as diffusivities, which we multiplied by our own heat capacities. For 19 oxide and nitride films the median was 0.8 too, but that range was 0.5 to 1.6, and it predicted the changes between one laboratory's films no better than assuming none. In–Zn and In–Ga–Zn oxides read 0.45 to 0.75, and no oxide of Hf or Zr could be checked. Other temperatures are nearly unchecked, and the cold values can be much lower still, as Si₃N₄'s was at 100 K.", "at_300_k_w_per_m_k": 0.827, "along_x_y_and_z_at_300_k_w_per_m_k": [0.88, 0.82, 0.781], "by_temperature_w_per_m_k": {"100 K": 0.443, "150 K": 0.595, "200 K": 0.7, "250 K": 0.774, "300 K": 0.827, "400 K": 0.891, "500 K": 0.927, "600 K": 0.949}}, "dielectric_response": {"method": "Perturbation theory in r²SCAN+rVV10 by our DFT code, on a shifted 2×2×2 mesh, with the ions' part from the harmonic modes at Γ. One soft mode can dominate that part in a cell.", "known_error": "These weren't themselves checked against measurements. In 356 oxide cells both constants were a median 2% above those of a method in VASP, whose static constant erred by about 25% against measured oxides. That one was 1.6 to 1.8 times too high for five of nine films with much La or Zr, and only 0.4 to 0.6 of the four highest measured constants, those of Nb₂O₅, SrTa₂O₆, LaLuO₃ and a bismuth borate.", "electronic_dielectric_constant": 4.1, "static_dielectric_constant": 13.0, "mean_born_charges_e": {"Ga": 3.1, "O": -2.05, "Sn": 4.07, "Zn": 2.2}}, "run_times": ["r²SCAN+rVV10 relaxation, perturbation theory with a field and Allen–Feldman sums in our DFT code (100 atoms): 834 s on 16 vCPUs (AMD EPYC)."]}